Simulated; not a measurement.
{"formula": "MgZrZnSn", "space_group": "Pmmm", "property": "relaxed structure and formation energy", "method": {"name": "r²SCAN", "program": "dft", "known_error": "On alloys and other crystals with few anions or none in our tests, it missed measured formation enthalpies by 0.05 eV per atom and volumes by 1.5% on average. Its competing phases and elements may have used any of our builds. Put on one zero, their energies agreed within 0.13 meV per atom in nine of ten, but about one magnetic run in fifty ended in another state."}, "notes": ["A learned potential took the relaxation's first steps, and DFT finished it. No distortion of lower symmetry was looked for, except any that an order of spins or orbitals brings, so the crystal may be unstable against one.", "The values with spin–orbit coupling rest on a further run, with no atom moved. All the others leave it out.", "The hull is built from a list of measured and predicted phases of these elements, in the same method. Most of those were relaxed by a learned potential and then loosely by DFT, which in a few left the potential's cell as it was.", "In our tests the cohesive energies of 22 transition metals missed by 0.4 eV per atom on average, and a compound carries its elements' errors in proportion.", "The states at the Fermi level are averaged over about 0.1 eV.", "Our list of phases has no other structure of this formula, so none was compared.", "r²SCAN puts grey tin, the reference for Sn, about 0.1 eV per atom too far below white tin, the metal (against the real difference in Mehl et al., arXiv:2010.07168). So a metal's formation energy can be about 0.1 eV too high for each Sn atom, as our fit to measured intermetallics also finds, with a wide scatter. That changes its energy above the hull only where elemental Sn is a competing phase."], "values": {"formation_energy_eV_per_atom": -0.338, "energy_above_hull_meV_per_atom": 65, "cohesive_energy_eV_per_atom": 3.37, "band_gap_eV": 0.0, "states_at_fermi_level_per_eV_per_atom": 0.3, "unenhanced_sommerfeld_coefficient_mJ_per_K2_per_mol_of_atoms": 0.7, "density_g_per_cm3": 6.36, "volume_Å3_per_atom": 19.56, "magnetic_order": "none", "formation_energy_with_spin_orbit_eV_per_atom": -0.339, "band_gap_with_spin_orbit_eV": 0.0, "states_at_fermi_level_with_spin_orbit_per_eV_per_atom": 0.29, "dimensions_of_bonding": 3, "is_polar": false, "nearest_neighbours_Å": {"Mg–Zn": 2.99, "Zr–Sn": 2.99}, "neighbours": {"Mg": "4 Zn at 2.99 Å, 4 Sn at 3.02 Å and 4 Zr at 3.06 Å [cuboctahedron]", "Zr": "4 Sn at 2.99 Å, 4 Zn at 3.02 Å and 4 Mg at 3.06 Å", "Zn": "4 Mg at 2.99 Å, 4 Zr at 3.02 Å and 4 Sn at 3.06 Å [cuboctahedron]", "Sn": "4 Zr at 2.99 Å, 4 Mg at 3.02 Å and 4 Zn at 3.06 Å [cuboctahedron]"}, "lowest_mixture_of_other_formulas": [{"formula": "MgZrZn4", "space_group": "P6/mmm", "share_of_atoms": 0.353, "formation_energy_eV_per_atom": -0.294, "structure_is_by_analogy": true}, {"formula": "Zr5Sn4", "space_group": "P6_3/mcm", "share_of_atoms": 0.331, "formation_energy_eV_per_atom": -0.65, "structure_is_from": "the Materials Project"}, {"formula": "Mg2Sn", "space_group": "Fm-3m", "share_of_atoms": 0.287, "formation_energy_eV_per_atom": -0.26, "structure_is_from": "the Materials Project"}, {"formula": "ZrZn2Sn", "space_group": "P4/mmm", "share_of_atoms": 0.029, "formation_energy_eV_per_atom": -0.349, "structure_is_from": "Alexandria"}], "energy_above_that_mixture_meV_per_atom": 65}, "structure": {"cell": {"a": 4.184, "b": 4.279, "c": 4.369}, "sites": [["Mg", "1a", 0, 0, 0], ["Zr", "1g", 0, 0.5, 0.5], ["Zn", "1f", 0.5, 0.5, 0], ["Sn", "1d", 0.5, 0, 0.5]], "relaxed_in": "r²SCAN", "before_relaxation": {"source": "a calculated one from the Alexandria database", "space_group": "Pmmm", "cell": {"a": 4.203, "b": 4.311, "c": 4.392}, "sites": [["Mg", "1a", 0, 0, 0], ["Zr", "1g", 0, 0.5, 0.5], ["Zn", "1f", 0.5, 0.5, 0], ["Sn", "1d", 0.5, 0, 0.5]]}}, "notes_on_the_results": {"notes": ["The formation energy is relative to hcp Mg, ω-Zr (lower in r²SCAN than its usual form), hcp Zn and grey Sn.", "No lower state came from starting with parallel or opposed spins."]}, "run_times": {"relaxation_and_ground_state": ["The learned potential PET-MAD, first guess at the structure, which DFT may not use (4 atoms): 16 s on 4 vCPUs (AMD EPYC).", "r²SCAN single point, 11 runs: from 7 s (4 atoms, 432 k-points, light settings) to 19 s (8 atoms, 196 k-points, spin-polarised, light settings) on 4 vCPUs (Intel Xeon), summing to 2.1 min.", "r²SCAN relaxation (4 atoms, 490 k-points, 4 steps): 16 s on 4 vCPUs (Intel Xeon).", "r²SCAN relaxation (4 atoms, 2,662 k-points, 6 steps): 17 s on 16 vCPUs (AMD EPYC).", "r²SCAN single point with band energies (4 atoms, 588 k-points, bands at 452 k-points): 17 s on 4 vCPUs (Intel Xeon).", "r²SCAN single point with density of states (4 atoms, 2,000 k-points): 24 s on 4 vCPUs (Intel Xeon).", "r²SCAN+SOC single point with density of states (4 atoms, 2,000 k-points): 21 s on 16 vCPUs (AMD EPYC).", "Together these used 23 vCPU-minutes."]}}